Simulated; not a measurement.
{"formula": "LuAgSi", "space_group": "P-62m", "property": "Seebeck coefficient against doping and temperature", "of": {"carriers": "holes"}, "method": {"name": "Boltzmann equation at a constant relaxation time, on HSE06's bands with spin–orbit coupling, as our own script fitted them to its levels and r²SCAN's", "program": "The DFT code and BoltzTraP2 26.3.1", "known_error": "In our tests on five undoped semimetals at 300 K, it had the wrong sign in two, and missed the measured coefficients by 8 to 79 μV/K, while it gave another, Fe₂VAl, a false gap of about 1 eV. In later tests with the DFT code on ScAs and WSi₂, whose bands overlap by over 1 eV, it had the right signs, and missed their small coefficients by up to 7 μV/K. Our only test on a doped crystal whose bands overlap by over 0.1 eV in r²SCAN was Cu₃SbSe₄, which is really a semiconductor, and there it missed measured coefficients by up to 370 μV/K."}, "notes": ["BoltzTraP2 interpolated the bands from 559 k-points that symmetry leaves distinct, and misses further points near the edges by about 2 meV.", "Each mass is that of one parabolic band with as many holes and the same conductivity or Seebeck coefficient. Those are of the holes alone, and count the undoped crystal's own among them.", "The values without an axis are for grains of all orientations side by side.", "While one sign of carrier conducts, the coefficient depends on how the relaxation time changes with energy, and not on its length. The second set of values has scattering in proportion to the density of states, which in doped crystals missed measurements by more, nearly always falling short, and sometimes had the wrong sign. Among undoped semimetals it had the measured sign in CoSi, NbP, NbAs, TaAs and ScAs, but on r²SCAN's bands not in Fe₂VAl.", "Doping only moves the Fermi level in the static crystal's bands, which is crude at 10²¹ per cm³. Phonon drag and polarons are left out, and whether the crystal can be so doped or so heated isn't calculated."], "caution": "Some of these results are doubtful; see the notes after them.", "values": {"net_doping_per_cm3": [1e+18, 1e+19, 1e+20, 1e+21], "seebeck_coefficient_microvolt_per_K": {"300 K": [-17, -17, -14, 36], "600 K": [-18, -17, -13, 47], "900 K": [-10, -9, -4, 53]}, "seebeck_coefficient_with_scattering_by_density_of_states_microvolt_per_K": {"300 K": [-22, -22, -19, 36], "600 K": [-27, -26, -22, 39], "900 K": [-22, -21, -17, 32]}, "seebeck_coefficient_by_axis_microvolt_per_K": {"a": {"300 K": [-5, -5, -3, 39], "600 K": [2, 3, 7, 56], "900 K": [16, 16, 22, 68]}, "c": {"300 K": [-24, -24, -22, 32], "600 K": [-30, -30, -26, 39], "900 K": [-27, -26, -22, 40]}}, "conductivity_over_relaxation_time_1e18_per_ohm_m_s": {"300 K": [45, 44, 43, 52], "600 K": [48, 47, 46, 57], "900 K": [52, 52, 52, 62]}, "conductivity_over_relaxation_time_by_axis_1e18_per_ohm_m_s": {"a": {"300 K": [27, 27, 26, 38], "600 K": [28, 28, 28, 41], "900 K": [31, 31, 32, 45]}, "c": {"300 K": [80, 80, 76, 82], "600 K": [86, 85, 82, 89], "900 K": [94, 94, 92, 97]}}, "undoped_seebeck_coefficient_microvolt_per_K": {"300 K": -17, "600 K": -18, "900 K": -10}, "undoped_seebeck_coefficient_with_scattering_by_density_of_states_microvolt_per_K": {"300 K": -22, "600 K": -27, "900 K": -22}, "undoped_seebeck_coefficient_by_axis_microvolt_per_K": {"a": {"300 K": -5, "600 K": 2, "900 K": 16}, "c": {"300 K": -24, "600 K": -31, "900 K": -27}}, "undoped_conductivity_over_relaxation_time_1e18_per_ohm_m_s": {"300 K": 45, "600 K": 48, "900 K": 52}, "undoped_conductivity_over_relaxation_time_by_axis_1e18_per_ohm_m_s": {"a": {"300 K": 27, "600 K": 28, "900 K": 31}, "c": {"300 K": 80, "600 K": 86, "900 K": 94}}, "undoped_carriers_of_each_sign_per_cm3": {"300 K": 2.6e+20, "600 K": 3e+20, "900 K": 3.7e+20}, "fermi_level_below_the_valence_band_top_eV": {"300 K": [0.18, 0.18, 0.2, 0.35], "600 K": [0.18, 0.18, 0.19, 0.35], "900 K": [0.17, 0.17, 0.19, 0.35]}, "conductivity_mass_in_electron_masses": {"300 K": [0.49, 0.49, 0.5, 0.55], "600 K": [0.5, 0.51, 0.51, 0.55], "900 K": [0.52, 0.52, 0.53, 0.56]}, "seebeck_mass_in_electron_masses": {"300 K": [0.86, 0.87, 0.92, 1.4], "600 K": [0.99, 0.99, 1.0, 1.3], "900 K": [1.1, 1.1, 1.1, 1.2]}, "highest_power_factor_over_relaxation_time_1e10_W_per_m_K2_s": {"300 K": 6.6, "600 K": 13, "900 K": 18}, "doping_at_that_power_factor_per_cm3": {"300 K": 1e+21, "600 K": 1e+21, "900 K": 1e+21}, "seebeck_coefficient_at_that_power_factor_microvolt_per_K": {"300 K": 36, "600 K": 47, "900 K": 53}, "overlap_of_these_bands_eV": 0.32}, "structure": {"cell": {"a": 6.908, "c": 4.108}, "sites": [["Lu", "3f", 0.4188, 0, 0], ["Ag", "3g", 0.7488, 0, 0.5], ["Si", "1a", 0, 0, 0], ["Si", "2d", "1/3", "2/3", 0.5]], "relaxed_in": "r²SCAN", "starting_structure": "a calculated one from the Materials Project"}, "ground_state": {"method": "r²SCAN", "program": "dft", "energy_above_hull_meV_per_atom": 0, "magnetic_order": "none"}, "notes_on_the_results": {"notes": ["The bands are r²SCAN's, corrected by a fit to HSE06's own levels at 51 k-points. Near the edges the fit misses a point that is left out of it by about 11 meV, on average.", "The bands have an overlap of 0.32 eV, against an overlap of 0.33 eV in r²SCAN with spin–orbit coupling. A narrow gap or an overlap can change much with the method, and these results with it. HSE06 was made self-consistent on a thin k-mesh, which can widen a narrow gap by about 0.05 eV.", "Within 0.3 eV of their top, the valence bands have maxima at Γ (one valley), at a point near k = (0, 0, 0.1) (2 valleys, 0.02 eV lower) and at Γ (one valley, 0.03 eV lower). Here k is in the reciprocal axes of the conventional cell. Valleys with a barrier of under 15 meV between them count as one.", "If the real crystal has a gap, even HSE06 may leave it too narrow or closed, since the structure was relaxed without one, which can move the bonds that set it.", "The undoped crystal's own electrons and holes change the coefficient by 10 μV/K or more up to 10²⁰ per cm³ at 300 K, up to 10²¹ at 600 K and up to 10²¹ at 900 K, and the second set's often at heavier doping and lower temperature too. Those values, of which some even have their sign reversed, hang on the overlap, and on giving electrons and holes the same relaxation time.", "The undoped values hang on the overlap, and the coefficient above all on the assumption that electrons and holes have the same relaxation time.", "The highest power factor is sought among the dopings of 10¹⁷ to 10²¹ per cm³ that give the coefficient the carriers' own sign, and leave the Fermi level within 0.5 eV of the overlap. At 300, 600 and 900 K it is still rising at one of those limits. At 300, 600 and 900 K its coefficient is under 100 μV/K in size, so the carriers' own conduction of heat would leave a poor thermoelectric.", "The remaining notes are on the crystal's structure and ground state.", "Learned potentials relaxed some other structures of this formula and put them higher, and DFT didn't calculate them, so one may still be lower."]}, "run_times": {"this_property": ["r²SCAN+SOC single point with band energies, 10 runs (9 atoms, 360 k-points): from 14 s (bands at 9 k-points) to 99 s (bands at 99 k-points) on 16 vCPUs, summing to 8.3 min.", "Gaussian-process model of a hybrid's correction to the bands, 4 runs: 3 to 4 s each on 4 vCPUs (AMD EPYC), summing to 14 s.", "HSE06+SOC single point with band energies, 4 runs (9 atoms, 36 k-points, light settings): from 3.2 min (bands at 9 k-points) to 7.3 min (bands at 12 k-points) on 16 vCPUs (Intel Xeon), summing to 20 min.", "BoltzTraP2, band interpolation and Boltzmann transport (9 atoms, 16 bands, 559 irreducible k-points): 23 s on 4 vCPUs (AMD EPYC).", "BoltzTraP2, band interpolation and search for valleys (9 atoms, 16 bands, 559 irreducible k-points): 19 s on 4 vCPUs (AMD EPYC).", "Together these used 7.5 vCPU-hours."]}}